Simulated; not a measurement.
{"material": "amorphous Sn₅₉Zn₄₁ oxide", "nominal_atomic_percent": {"O": 61.39, "Sn": 22.78, "Zn": 15.83}, "how_its_cells_were_made": "The learned potential PET-MAD-S 1.6 cooled 6 melts of about 101 atoms (starting temperature 3300 to 3700 K) at 73 to 240 K/ps, with its pressure corrected to DFT's, to 45% of their starting temperature, and then to 300 K in a few ps. VASP, in r²SCAN+rVV10 without spin, then relaxed each glass's atoms and volume at 0 K. Springs kept the hot anions from pairing. So fast a quench leaves more disorder than a real glass has, and the composition may really crystallise or unmix.", "cells": 6, "density": {"method": "The volume that VASP's r²SCAN+rVV10 gave after the learned potential's quench.", "known_error": "It was 4% from the measured density (root mean square) in 45 oxide glasses and dense films.", "g_per_cm3": 6.37}, "thermal_conductivity": {"method": "Calculated by the harmonic theory of Allen and Feldman, in r²SCAN+rVV10 without spin, by our plane-wave PAW DFT code. That relaxed each cell's atoms again at its volume, to 0.003 eV/Å, and found its force constants by perturbation theory, at 500 eV and Γ. They were interpolated to 4×4×4 wavevectors, with the long-ranged forces of the Born charges. A mode's diffusivity sums its couplings to the others by the heat flux, and we gave that sum's delta function a Gaussian's standard deviation of 1 to 1.1 meV, which is four spacings of the lower half of the modes. The modes have Bose–Einstein statistics, and the structure is frozen at every temperature. Anharmonicity, the long free paths of sound waves, any electrons' heat and a film's interfaces are left out.", "known_error": "It usually reads low, and it failed its check on films. For about 55 bulk oxide glasses at room temperature, it gave a median 0.8 of the measured value, and 0.65 to 1.1 for eight in ten. About a quarter of those were measured as diffusivities, which we multiplied by our own heat capacities. For 19 oxide and nitride films the median was 0.8 too, but that range was 0.5 to 1.6, and it predicted the changes between one laboratory's films no better than assuming none. In–Zn and In–Ga–Zn oxides read 0.45 to 0.75, and no oxide of Hf or Zr could be checked. Other temperatures are nearly unchecked, and the cold values can be much lower still, as Si₃N₄'s was at 100 K.", "numerical_tests": "In tests on three to fourteen oxide cells each, other k-points, a higher cutoff or HSE06 moved the value at 300 K by under 2%. Twice the atoms moved Al₂O₃'s by 2%, and SiO₂'s by −1 ± 8%. VASP's force constants, with our own sum, agreed within 3% in two cells.", "at_300_k_w_per_m_k": 0.818, "its_standard_error_over_the_cells": 0.01, "by_cell_at_300_k_w_per_m_k": {"1": 0.783, "2": 0.843, "3": 0.841, "4": 0.786, "5": 0.854, "6": 0.805}, "thermal_diffusivity_at_300_k_mm2_per_s": 0.315, "by_temperature_w_per_m_k": {"100 K": 0.45, "150 K": 0.596, "200 K": 0.698, "250 K": 0.769, "300 K": 0.818, "400 K": 0.879, "500 K": 0.912, "600 K": 0.931}}, "minimum_thermal_conductivity": {"method": "Cahill and Pohl's formula, for comparison, with the speeds of sound from Voigt's averages of VASP's r²SCAN+rVV10 elastic constants. For those a learned potential proposed how the ions follow a strain.", "known_error": "For about 75 oxides and nitrides, the value at 300 K was a median 1.0 times the measured one, and 0.7 to 1.6 for eight in ten. Such cells' Young's moduli average about a fifth under the measured ones, so the speeds are probably a tenth low.", "longitudinal_and_transverse_speeds_km_per_s": [5.28, 2.7], "at_300_k_w_per_m_k": 0.98, "at_high_temperature_w_per_m_k": 1.1}, "thermodynamics": {"method": "Our harmonic sums over the same r²SCAN+rVV10 modes of our DFT code, at constant volume.", "known_error": "They weren't checked against measurements. They leave out anharmonicity, expansion, the glass transition and the configurational entropy.", "heat_capacity_j_per_g_k": {"100 K": 0.177, "150 K": 0.26, "200 K": 0.325, "250 K": 0.372, "300 K": 0.407, "400 K": 0.451, "500 K": 0.475, "600 K": 0.49}, "vibrational_entropy_at_300_k_j_per_k_and_mole_of_atoms": 20.9, "zero_point_energy_mev_per_atom": 65.1}, "vibrations": {"method": "Our sums over the same harmonic r²SCAN+rVV10 modes and Allen–Feldman diffusivities of our DFT code, with the cells pooled. A participation ratio is 1 where all atoms share a mode's energy equally.", "known_error": "They weren't checked against measurements. In four cells of various glasses, VASP's wavenumbers agreed within about 5 cm⁻¹ (root mean square). So small a cell describes the lowest band poorly, and overstates a localised mode's participation ratio.", "columns": ["per cent of the modes", "their mean diffusivity in mm²/s", "per cent of the conductivity at 300 K", "their mean participation ratio at Γ", "per cent of the infrared intensity at Γ, by the Born charges of every cell"], "by_wavenumber_per_cm": {"0 to 50": [1.6, 0.899, 5.7, 0.18, 0.2], "50 to 100": [8.3, 0.476, 16.2, 0.27, 1.1], "100 to 150": [11.4, 0.401, 18.3, 0.31, 2.1], "150 to 200": [9.8, 0.382, 14.6, 0.37, 4.1], "200 to 250": [9.0, 0.319, 10.7, 0.4, 6.5], "250 to 300": [7.7, 0.24, 6.7, 0.38, 7.5], "300 to 350": [6.4, 0.204, 4.4, 0.31, 9.1], "350 to 400": [5.6, 0.201, 3.6, 0.25, 11.6], "400 to 450": [6.1, 0.219, 3.9, 0.25, 13.2], "450 to 500": [6.3, 0.254, 4.3, 0.26, 12.6], "500 to 550": [6.3, 0.261, 4.1, 0.26, 10.5], "550 to 600": [6.0, 0.242, 3.3, 0.24, 8.0], "600 to 650": [5.3, 0.204, 2.2, 0.2, 5.4], "650 to 700": [4.8, 0.155, 1.4, 0.16, 4.1], "700 to 750": [3.7, 0.093, 0.6, 0.1, 2.7], "750 to 800": [1.4, 0.038, 0.1, 0.04, 1.0], "800 to 850": [0.2, 0.008, 0.0, 0.02, 0.2]}}, "dielectric_response": {"method": "Perturbation theory in r²SCAN+rVV10 by our DFT code, on a shifted 2×2×2 mesh, with the ions' part from the harmonic modes at Γ. One soft mode can dominate that part in a cell, so these are medians over every cell.", "known_error": "These weren't themselves checked against measurements. In 356 oxide cells both constants were a median 2% above those of a method in VASP, whose static constant erred by about 25% against measured oxides. That one was 1.6 to 1.8 times too high for five of nine films with much La or Zr, and only 0.4 to 0.6 of the four highest measured constants, those of Nb₂O₅, SrTa₂O₆, LaLuO₃ and a bismuth borate.", "electronic_dielectric_constant": 4.29, "static_dielectric_constant": 15.2, "mean_born_charges_e": {"O": -2.07, "Sn": 4.03, "Zn": 2.23}}, "notes_on_the_results": {"remarks": ["1 of the 6 melts showed Bragg peaks at first, and ended amorphous only when cooled again, faster."]}, "run_times": ["r²SCAN+rVV10 relaxation, perturbation theory with a field and Allen–Feldman sums in our DFT code, 6 runs (101 atoms): 568 to 827 s each on 16 vCPUs (AMD EPYC, Intel Xeon)."]}